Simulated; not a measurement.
{"formula": "CrNbF6", "space_group": "I4/mmm", "property": "electronic permittivity and Born charges", "method": {"name": "HSE06 perturbation theory, with the ions held, on the structure from r²SCAN+U (U = 1 eV on Cr), in its magnetic order", "program": "dft", "known_error": "In our tests of HSE06 on 15 magnetic insulators, beside four in which it gave no value or didn't finish, the electronic permittivity was typically 6% from the measured one, and no crystal's mean error was much over 10%, except in two compounds of Eu, whose values were 20 and 51% too high, but no tested crystal had a moment on a 4d or 5d metal."}, "notes": ["The indices and the reflectance, at normal incidence, hold well below the gap and above the vibrations, and the polarisability is by Clausius and Mossotti's relation. A single permittivity is a mean over directions, and the single index and the reflectance follow from the mean electronic permittivity. The principal indices are listed lowest first, and the birefringence is their spread.", "Tensors have x along a and y in the plane of a and b, and a Born tensor is that of the atom at its site's listed position, with a row for each direction of the field. An element's sites are numbered in the structure's order.", "The remaining notes are on the crystal's structure and ground state.", "A real form can lie above another if it is made at high pressure or temperature. DFT can also misrank two forms, as r²SCAN puts rutile above anatase, and hcp Co above bcc.", "r²SCAN+U can choose the wrong magnetic order, or give one to a crystal that really has none."], "caution": "Some of these results are doubtful; see the notes after them.", "values": {"electronic_permittivity": 2.17, "refractive_index": 1.47, "principal_refractive_indices": [1.47, 1.472, 1.472], "birefringence": 0.002, "reflectance_below_the_gap": 0.036, "electronic_polarisability_Å3_per_formula_unit": 9.19, "electronic_permittivity_tensor": [[2.17, 0, 0], [0, 2.17, 0], [0, 0, 2.16]], "born_charges_e": [{"site": "Cr", "mean": 2.49, "tensor": [[2.69, 0, 0], [0, 2.69, 0], [0, 0, 2.1]]}, {"site": "Nb", "mean": 4.62, "tensor": [[4.47, 0, 0], [0, 4.47, 0], [0, 0, 4.92]]}, {"site": "F1", "mean": -1.19, "tensor": [[-0.57, 0, 0], [0, -0.57, 0], [0, 0, -2.41]]}, {"site": "F2", "mean": -1.18, "tensor": [[-1.5, -1.0, 0], [-1.0, -1.5, 0], [0, 0, -0.55]]}]}, "structure": {"cell": {"a": 5.659, "c": 8.593}, "sites": [["Cr", "2a", 0, 0, 0], ["Nb", "2b", 0, 0, 0.5], ["F", "4e", 0, 0, 0.2776], ["F", "8h", 0.2474, 0.2474, 0]], "relaxed_in": "r²SCAN+U (U = 1 eV on Cr)", "starting_structure": "a calculated one from the Materials Project"}, "ground_state": {"method": "r²SCAN+U", "program": "dft", "energy_above_hull_meV_per_atom": 41, "magnetic_order": "antiferromagnetic"}, "notes_on_the_results": {"notes": ["Where the gap without exact exchange is narrow or closed, as it is here, HSE06's electronic permittivity can be far off.", "The structure's stability wasn't tested in HSE06. In r²SCAN+U a vibration at Γ is imaginary, at 49i cm⁻¹.", "The remaining notes are on the crystal's structure and ground state.", "Another structure of this formula, one built by analogy with a form of NbVF₆, in space group P-1, lies 9 meV per atom below the crystal.", "The crystal has moments on Nb, which has no U, and in our tests on such compounds the gap in r²SCAN+U was typically a third of HSE06's."]}, "run_times": {"this_property": ["HSE06 single point (16 atoms, 36 k-points, spin-polarised): 1.7 min on 16 vCPUs (AMD EPYC).", "HSE06 DFPT permittivity and Born charges with their ground state (16 atoms, 36 k-points, 144-point k-mesh for the field's response in a reduced basis, 18-point k-mesh for the exact exchange in that response, spin-polarised): 52 min on 32 vCPUs (AMD EPYC).", "Together these used 28 vCPU-hours."]}}